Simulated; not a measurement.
{"formula": "Cs2Pt(CO3)2", "space_group": "C2/m", "property": "spin–orbit splittings at the band edges", "method": {"name": "r²SCAN with spin–orbit coupling", "program": "dft", "known_error": "In our tests on 11 semiconductors with no atom heavier than tellurium, r²SCAN's split-off energies were typically 5% under the measured ones (in Carrier and Wei, arXiv:cond-mat/0403409), while its gaps are usually too narrow, and its spin splittings have had only one test against measurement (Sakano et al., arXiv:1205.3005)."}, "notes": ["The bands, and so the gap, were made self-consistent with spin–orbit coupling, with no atom moved.", "The crystal has an inversion, which with time reversal keeps every level twofold, so no band's spins are split.", "Coordinates of k are in the reciprocal axes of the conventional cell.", "The remaining notes are on the crystal's structure and ground state.", "In our tests on compounds of Rh, Ir, Pd, Pt or Au with oxygen or a halogen, the gap in r²SCAN was typically 30 to 50% narrower than HSE06's, which may itself be too wide."], "structure": {"cell": {"a": 12.711, "b": 5.085, "c": 6.764, "beta": 116.55}, "sites": [["Cs", "4i", 0.1903, 0, 0.7021], ["Pt", "2a", 0, 0, 0], ["C", "4i", 0.4996, 0, 0.7934], ["O", "4i", 0.3944, 0, 0.1602], ["O", "8j", 0.0631, 0.2834, 0.2372]], "relaxed_in": "r²SCAN", "starting_structure": "a calculated one from the Alexandria database"}, "values": {"r²SCAN_gap_without_the_coupling_eV": 1.72, "r²SCAN_gap_with_the_coupling_eV": 1.74, "valence_top_at": "near k = (0.25, 0.5, −0.5)", "conduction_bottom_at": "near k = (0, 0.5, 0)", "valence_spin_splitting_meV": 0, "valence_spin_splitting_coefficient_α_eV_Å": 0, "conduction_spin_splitting_meV": 0, "conduction_spin_splitting_coefficient_α_eV_Å": 0}, "ground_state": {"method": "r²SCAN", "program": "dft", "energy_above_hull_meV_per_atom": 22, "magnetic_order": "none"}, "notes_on_the_results": {"notes": ["Without the coupling, neither edge is a threefold level that lies clear of the other bands, so no split-off energy is given."]}, "run_times": {"this_property": ["r²SCAN+SOC single point with band energies (11 atoms, 48 k-points, with a search for the band edges over many further k-points): 13 s on 16 vCPUs (Intel Xeon)."]}}